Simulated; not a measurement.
{"formula": "Ac4N2Se2S", "space_group": "C2/m", "property": "Bader charges", "method": {"name": "r²SCAN+rVV10, with Bader's analysis of the density", "program": "our DFT code", "known_error": "In our tests on over 100 crystals, our DFT code's and VASP's mean charges of an element differed by 0.01 e in the median, and by about 0.3 e at most, in perchlorates, where our DFT code's match a calculation with all the electrons."}, "notes": ["Sites are numbered by element in the order of the structure's list, and are given only where an element's atoms differ by 0.05 e or more.", "A Bader charge is not an oxidation state: in a salt it's usually smaller, and in an alloy it also counts how the atoms share the space.", "Our own script averages the atoms' charges, and gives any maximum of the density on a bond between two like atoms of a non-metal or metalloid to those atoms.", "The values leave out spin–orbit coupling.", "The remaining notes are on the crystal's structure and ground state.", "The gap in r²SCAN+rVV10 is typically 20 to 30% too narrow, by our tests."], "values": {"mean_charges_e": {"Ac": 1.98, "N": -1.83, "Se": -1.42, "S": -1.42}, "charges_of_unlike_sites_e": {"Ac1": 2.02, "Ac2": 1.94}, "mean_basin_volumes_Å3": {"Ac": 25.4, "N": 17.7, "Se": 38.4, "S": 27.9}}, "structure": {"cell": {"a": 16.003, "b": 4.195, "c": 7.639, "beta": 109.54}, "sites": [["Ac", "4i", 0.2135, 0, 0.1744], ["Ac", "4i", 0.4657, 0, 0.2453], ["N", "4i", 0.3282, 0, 0.0167], ["Se", "4i", 0.1259, 0, 0.5371], ["S", "2a", 0, 0, 0]], "relaxed_in": "r²SCAN+rVV10", "starting_structure": "a calculated one from the Alexandria database"}, "ground_state": {"method": "r²SCAN+rVV10", "program": "our DFT code", "energy_above_hull_meV_per_atom": 17, "magnetic_order": "none"}, "run_times": {"this_property": ["Our DFT code, r²SCAN+rVV10 single point with Bader charges (9 atoms, 160 k-points): 67 s on 4 vCPUs (Intel Xeon)."]}}